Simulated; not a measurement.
{"material": "amorphous SiO₂/largely crystalline HfO₂ with an oxide layer of Pb", "family": "dipole layers between amorphous silica and largely crystalline hafnia", "design": {"dopant": "Pb", "codopant": null, "share": 50}, "added_cations_1e14_per_cm2": {"Pb": 7.26}, "method": "Learned potentials made this structure. NEP89 quenched the two films, and PET-MAD relaxed them, and then, with every mass set to 25 u, melted the middle of the stack at 5000 K, held it at 3200 K for 4.5 ps, cooled it to 1400 K in 9 ps and then to 100 K, and relaxed it. r²SCAN at 500 eV (PAW, Γ point, dipole correction) then relaxed it for up to 12 steps, towards 0.12 eV/Å. Atoms tagged 0 stayed where the potentials put them, and those tagged 2 moved as one body. The undoped stacks' and crystalline oxides' values were calculated beforehand in the DFT code, with the same PAW files. A threshold shift is the vacuum step of a blank, which is the same stack with a layer of HfO₂, less this stack's.", "check_against_measurements": "This method missed its check: for six elements, differences between mean shifts were 0.32 V off, where 0.25 was allowed and predicting no change gives 0.44. That supports a large change's direction, and not its size. The other quantities are unchecked. No measured shift was compared for Pb.", "limits": "There is no silicon channel, gate metal or fixed charge, and the layer was put at the interface by hand. The potentials have no explicit long-range electrostatics. PET-MAD's energies favour large dipoles more than r²SCAN's do, so it probably exaggerates differences between layers. The slab's free faces can set its gap. The melt's height is fixed by an assumed volume for each oxide, which the added thickness mostly repeats.", "note": "This is one small glass. Its step scatters from glass to glass by 0.6 to 1.2 V, depending on the layer, so only the mean of many is a prediction. A state's shares are as the DFT code divides it among the atoms, and another division would give other shares.", "zero_of_the_shifts": "The blank only adds HfO₂ to HfO₂, which should shift nothing, yet its vacuum step lies 0.26 ± 0.05 V from that of the stack with no layer, for an unknown cause. So the zero of these shifts is unsure by about that much, and those from the blank were mostly more negative than the measured ones.", "threshold_shift_of_all_cells_V": {"mean": -0.876, "standard_error": 0.071, "cells": 128, "mean_from_the_stack_with_no_layer": -0.611}, "r2SCAN": {"vacuum_step_hafnia_less_silica_eV": -1.666, "slab_gap_eV": 2.956, "highest_filled_state_shares": {"O": 0.96, "Si": 0.04, "Hf": 0.0, "Pb": 0.0}, "lowest_empty_state_shares": {"O": 0.39, "Si": 0.01, "Hf": 0.12, "Pb": 0.49}, "threshold_shift_V": 0.27, "largest_force_left_eV_per_angstrom": 0.765, "dopants": {"Pb": {"effective_coordination_number": 3.3, "oxygen_bond_angstrom": 2.326, "share_of_its_oxygens_on_Si": 0.39, "share_of_its_oxygens_on_Hf": 0.65}}, "Si_O_Si_bridges": 43, "oxygens_on_one_Si": 11, "O_O_bonds": 0}, "structure_from_the_learned_potentials": {"cell_angstrom": [10.5, 10.5, 30.0], "elements": "O O Si O Si O O O O O Si Si O O O O O O O Si O O Si O O O O O Si O O O O Si O Si O Si O O Si O O O Si O O O Si O Si Si Si Si Si O O O O O O O O O Si Si Si Si O Si O Si O O O Hf O O O O O O O Hf Hf O O O O O Hf Hf O O O O O O Hf Hf O O Hf O Hf O O Hf Hf O Hf Hf O O Hf O Hf O O Hf O O O O O O Hf O Hf O O Hf O O O Hf O Hf Hf O O Hf Hf O Pb O Pb Pb Pb Pb O O O Pb Pb O Pb O O O", "tags": "1110110010000111110001001100101010111010100110110100000000110000011111112122121211122221112122111121111112211221122212222121222211221112112221121111111111111111", "positions_angstrom": [[2.03, 3.444, 12.242], [10.278, 4.79, 9.803], [1.745, 0.682, 9.667], [2.556, 7.418, 8.913], [1.592, 4.127, 17.325], [6.315, 2.923, 13.212], [2.048, 0.667, 8.086], [3.734, 3.728, 6.152], [1.586, 9.57, 10.054], [0.396, 8.59, 7.868], [4.088, 7.032, 8.563], [5.14, 9.681, 7.033], [4.251, 5.845, 7.475], [0.37, 5.016, 17.85], [4.42, 9.928, 11.065], [8.464, 4.272, 13.091], [0.13, 7.434, 10.107], [1.106, 5.833, 11.883], [7.866, 5.01, 7.763], [4.957, 4.532, 6.837], [5.914, 10.472, 8.235], [7.93, 0.238, 9.761], [1.022, 4.642, 8.726], [4.654, 8.32, 7.773], [5.786, 1.586, 10.5], [6.565, 8.677, 10.363], [7.579, 8.41, 8.064], [7.849, 2.363, 8.503], [7.904, 2.765, 12.948], [9.134, 9.117, 5.992], [8.538, 1.748, 14.026], [1.551, 3.405, 7.814], [7.084, 3.759, 10.199], [1.189, 8.236, 9.216], [6.382, 9.638, 12.912], [10.334, 6.041, 10.872], [4.826, 7.704, 12.187], [7.139, 3.821, 8.583], [3.79, 5.327, 11.902], [9.204, 5.132, 5.62], [2.316, 4.782, 11.447], [6.347, 9.361, 5.958], [3.873, 10.435, 6.36], [2.28, 4.784, 9.795], [5.628, 9.025, 11.641], [7.524, 7.031, 5.877], [6.444, 5.772, 12.142], [0.386, 1.333, 10.184], [2.306, 0.413, 6.502], [3.048, 1.415, 10.314], [7.704, 5.474, 6.215], [7.001, 9.549, 9.058], [0.225, 5.644, 6.008], [2.143, 3.384, 6.272], [7.676, 8.526, 6.438], [5.615, 3.677, 8.054], [6.231, 4.824, 5.808], [2.024, 1.841, 5.769], [4.927, 6.526, 9.867], [8.246, 1.998, 11.514], [0.423, 7.21, 5.552], [0.58, 5.734, 7.602], [1.295, 9.807, 5.837], [1.266, 4.502, 5.443], [0.193, 8.676, 6.277], [5.039, 6.252, 11.478], [7.955, 5.798, 12.774], [7.336, 1.998, 10.081], [8.954, 6.322, 11.615], [5.08, 2.131, 13.886], [4.224, 1.428, 12.682], [4.399, 1.043, 11.095], [9.145, 6.824, 22.722], [7.883, 1.521, 17.015], [7.396, 9.577, 24.496], [5.648, 8.288, 24.116], [3.962, 0.248, 20.835], [2.15, 4.304, 22.532], [3.847, 5.685, 20.791], [3.9, 1.894, 24.554], [3.927, 3.103, 20.409], [7.161, 6.539, 16.748], [9.403, 2.613, 19.649], [9.152, 3.045, 24.12], [0.397, 0.46, 23.022], [5.654, 4.296, 22.535], [0.401, 1.894, 24.549], [5.512, 8.13, 18.639], [0.125, 8.09, 20.194], [6.962, 3.113, 19.713], [9.146, 8.289, 24.114], [9.102, 9.385, 20.419], [3.893, 9.578, 24.49], [7.397, 7.136, 24.542], [7.282, 5.45, 20.939], [7.53, 0.319, 20.886], [9.277, 9.737, 15.447], [5.694, 0.98, 14.892], [7.397, 5.705, 23.016], [7.745, 1.376, 19.002], [5.968, 0.325, 18.876], [0.074, 7.333, 16.319], [5.577, 9.452, 20.329], [0.387, 0.072, 20.988], [1.982, 9.104, 20.332], [3.895, 7.138, 24.542], [3.898, 4.334, 24.488], [2.387, 4.422, 20.408], [8.468, 7.822, 15.789], [0.393, 9.579, 24.486], [3.896, 5.707, 23.016], [7.228, 6.959, 18.753], [7.396, 8.268, 20.378], [7.402, 1.892, 24.557], [3.898, 0.46, 23.028], [0.399, 4.335, 24.483], [3.921, 6.883, 18.742], [5.651, 9.547, 22.537], [2.148, 6.827, 22.718], [5.652, 3.042, 24.122], [2.15, 1.574, 22.734], [1.987, 7.499, 18.724], [5.647, 6.82, 22.726], [0.442, 5.081, 20.802], [2.145, 9.55, 22.532], [9.15, 4.299, 22.532], [2.15, 3.046, 24.118], [5.651, 1.571, 22.741], [0.016, 6.923, 18.317], [1.366, 2.53, 17.497], [9.148, 1.575, 22.736], [7.399, 0.457, 23.029], [1.965, 10.419, 18.848], [3.87, 6.715, 16.701], [3.816, 8.258, 20.379], [2.146, 8.29, 24.111], [8.784, 8.099, 17.984], [5.6, 4.29, 20.426], [0.397, 5.709, 23.01], [7.402, 4.333, 24.49], [9.142, 9.55, 22.535], [9.02, 4.392, 20.4], [7.696, 0.517, 15.373], [0.398, 7.139, 24.538], [4.997, 9.249, 14.62], [4.086, 3.08, 14.702], [5.44, 5.107, 16.306], [0.291, 0.139, 16.982], [1.958, 2.654, 14.225], [9.604, 0.049, 11.373], [8.898, 5.814, 19.061], [6.877, 9.127, 15.695], [2.779, 4.648, 18.417], [0.96, 1.848, 19.832], [3.977, 1.382, 18.735], [8.139, 6.741, 14.089], [2.02, 6.696, 15.209], [5.57, 5.481, 18.754], [9.364, 0.095, 18.823], [1.921, 4.53, 15.775]]}, "structure_after_r2SCAN": {"cell_angstrom": [10.5, 10.5, 30.0], "elements": "O O Si O Si O O O O O Si Si O O O O O O O Si O O Si O O O O O Si O O O O Si O Si O Si O O Si O O O Si O O O Si O Si Si Si Si Si O O O O O O O O O Si Si Si Si O Si O Si O O O Hf O O O O O O O Hf Hf O O O O O Hf Hf O O O O O O Hf Hf O O Hf O Hf O O Hf Hf O Hf Hf O O Hf O Hf O O Hf O O O O O O Hf O Hf O O Hf O O O Hf O Hf Hf O O Hf Hf O Pb O Pb Pb Pb Pb O O O Pb Pb O Pb O O O", "tags": "1110110010000111110001001100101010111010100110110100000000110000011111112122121211122221112122111121111112211221122212222121222211221112112221121111111111111111", "positions_angstrom": [[2.2, 3.443, 12.08], [10.261, 4.697, 9.762], [1.74, 0.664, 9.66], [2.556, 7.418, 8.913], [1.522, 3.756, 16.783], [6.412, 2.382, 13.53], [2.048, 0.667, 8.086], [3.734, 3.728, 6.152], [1.564, 9.557, 10.066], [0.396, 8.59, 7.868], [4.088, 7.032, 8.563], [5.14, 9.681, 7.033], [4.251, 5.845, 7.475], [0.427, 4.35, 17.84], [4.488, 9.848, 11.151], [8.322, 4.037, 13.044], [0.137, 7.368, 10.094], [0.973, 5.724, 11.879], [7.866, 5.01, 7.763], [4.957, 4.532, 6.837], [5.914, 10.472, 8.235], [7.943, 0.232, 9.707], [1.022, 4.642, 8.726], [4.654, 8.32, 7.773], [5.794, 1.541, 10.483], [6.617, 8.66, 10.361], [7.579, 8.41, 8.064], [7.849, 2.363, 8.503], [7.953, 2.467, 12.989], [9.134, 9.117, 5.992], [8.792, 1.408, 13.86], [1.551, 3.405, 7.814], [7.078, 3.728, 10.199], [1.189, 8.236, 9.216], [6.64, 9.806, 12.79], [10.257, 5.963, 10.802], [5.12, 7.687, 12.336], [7.139, 3.821, 8.583], [3.634, 5.6, 11.929], [9.204, 5.132, 5.62], [2.293, 4.844, 11.409], [6.347, 9.361, 5.958], [3.873, 10.435, 6.36], [2.272, 4.888, 9.769], [5.783, 9.051, 11.683], [7.524, 7.031, 5.877], [6.279, 5.497, 12.055], [0.433, 1.34, 10.281], [2.306, 0.413, 6.502], [3.103, 1.321, 10.238], [7.704, 5.474, 6.215], [7.001, 9.549, 9.058], [0.225, 5.644, 6.008], [2.143, 3.384, 6.272], [7.676, 8.526, 6.438], [5.615, 3.677, 8.054], [6.231, 4.824, 5.808], [2.024, 1.841, 5.769], [4.909, 6.592, 9.9], [8.225, 1.9, 11.474], [0.423, 7.21, 5.552], [0.58, 5.734, 7.602], [1.295, 9.807, 5.837], [1.266, 4.502, 5.443], [0.193, 8.676, 6.277], [5.004, 6.291, 11.492], [7.821, 5.519, 12.586], [7.336, 1.976, 10.054], [8.828, 6.117, 11.47], [4.95, 1.774, 13.953], [4.142, 1.409, 12.599], [4.42, 0.963, 11.056], [8.674, 6.316, 22.067], [7.594, 1.059, 16.392], [6.924, 9.069, 23.84], [5.177, 7.78, 23.46], [3.435, -0.268, 20.176], [1.679, 3.796, 21.877], [3.398, 5.184, 20.168], [3.428, 1.386, 23.899], [3.363, 2.644, 19.692], [6.869, 6.124, 16.363], [8.981, 2.086, 19.026], [8.681, 2.538, 23.465], [-0.074, -0.048, 22.366], [5.182, 3.788, 21.88], [-0.07, 1.386, 23.894], [5.217, 7.652, 18.052], [-0.212, 7.616, 19.771], [6.501, 2.618, 19.1], [8.675, 7.781, 23.459], [8.677, 8.861, 19.742], [3.422, 9.071, 23.834], [6.926, 6.629, 23.887], [6.837, 4.975, 20.252], [7.083, -0.193, 20.228], [8.989, 9.238, 15.009], [5.275, 0.454, 14.842], [6.926, 5.197, 22.36], [7.305, 0.886, 18.339], [5.544, -0.163, 18.211], [-0.319, 6.723, 16.109], [5.2, 8.992, 19.691], [-0.062, -0.396, 20.335], [1.659, 8.653, 19.716], [3.423, 6.631, 23.886], [3.426, 3.826, 23.832], [1.859, 4.056, 19.635], [8.214, 7.397, 15.561], [-0.078, 9.072, 23.831], [3.425, 5.2, 22.36], [6.83, 6.385, 18.406], [6.935, 7.759, 19.927], [6.93, 1.384, 23.901], [3.427, -0.048, 22.372], [-0.072, 3.827, 23.828], [3.597, 6.424, 18.139], [5.18, 9.039, 21.882], [1.677, 6.319, 22.062], [5.181, 2.535, 23.467], [1.679, 1.067, 22.078], [1.63, 6.92, 18.292], [5.176, 6.313, 22.07], [-0.088, 4.751, 20.216], [1.674, 9.042, 21.876], [8.679, 3.792, 21.877], [1.679, 2.538, 23.463], [5.179, 1.064, 22.085], [-0.337, 6.329, 18.107], [1.419, 2.153, 16.846], [8.677, 1.067, 22.081], [6.928, -0.05, 22.373], [1.494, 9.946, 18.179], [3.557, 6.568, 16.082], [3.474, 7.775, 19.756], [1.675, 7.783, 23.456], [8.475, 7.589, 17.83], [5.072, 3.744, 19.773], [-0.075, 5.202, 22.355], [6.931, 3.825, 23.835], [8.67, 9.042, 21.88], [8.536, 3.827, 19.77], [7.388, 0.006, 14.731], [-0.073, 6.631, 23.882], [4.584, 8.679, 14.812], [3.973, 2.788, 14.726], [5.142, 4.884, 15.603], [-0.248, 0.074, 16.37], [1.868, 2.419, 13.877], [9.582, -0.035, 11.341], [8.482, 5.076, 18.278], [6.601, 8.703, 15.446], [2.799, 4.339, 17.666], [0.562, 1.366, 19.302], [3.512, 0.917, 17.997], [7.989, 6.494, 13.856], [1.512, 6.502, 14.763], [5.207, 5.012, 18.179], [8.908, -0.389, 18.197], [1.449, 4.323, 15.26]]}, "run_times": ["melt and quench of 2 cells with the learned potential PET-MAD, 64 runs (160 atoms): 1,930 to 5,071 s each on 4 vCPUs (AMD EPYC, Intel Xeon).", "r²SCAN relaxation, 128 runs (160 atoms): 90 to 915 s each on 16 vCPUs (AMD EPYC, Intel Xeon).", "HSE06 single point, 4 runs (160 atoms): 415 to 471 s each on 16 vCPUs (AMD EPYC)."]}